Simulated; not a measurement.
{"formula": "ZnAl4As4Se", "space_group": "R3m", "property": "Seebeck coefficient against doping and temperature", "of": {"carriers": "electrons"}, "method": {"name": "Boltzmann equation at a constant relaxation time, on HSE06's bands with spin–orbit coupling, as our own script fitted them to its levels and r²SCAN's", "program": "The DFT code and BoltzTraP2 26.3.1", "known_error": "In our only tests with gaps over 1 eV in r²SCAN, on three oxides and TiCoSb, whose gaps reach 2.2 eV, it fell short of all 14 measured coefficients, typically by a third. Our checks add no k-points between the lines that a note describes, so a value can occasionally be off by several times what they show, above all where many bands cross near an edge, as in a supercell."}, "notes": ["Each mass is that of one parabolic band with as many electrons and the same conductivity or Seebeck coefficient.", "The values without an axis are for grains of all orientations side by side.", "While one sign of carrier conducts, the coefficient depends on how the relaxation time changes with energy, and not on its length. The second set of values has scattering in proportion to the density of states, which in doped crystals missed measurements by more, nearly always falling short, and sometimes had the wrong sign.", "The highest power factor is sought among the dopings of 10¹⁷ to 10²¹ per cm³ that give the coefficient the carriers' own sign, and leave the Fermi level within 0.5 eV of the gap.", "Doping only moves the Fermi level in the static crystal's bands, which is crude at 10²¹ per cm³. Phonon drag and polarons are left out, and whether the crystal can be so doped or so heated isn't calculated.", "The remaining notes are on the crystal's structure and ground state.", "The gap in r²SCAN is typically 20 to 30% too narrow, by our tests."], "values": {"net_doping_per_cm3": [1e+18, 1e+19, 1e+20, 1e+21], "seebeck_coefficient_microvolt_per_K": {"300 K": [-469, -275, -108, -22], "600 K": [-561, -364, -178, -46], "900 K": [-612, -415, -223, -75]}, "seebeck_coefficient_with_scattering_by_density_of_states_microvolt_per_K": {"300 K": [-419, -226, -68, -13], "600 K": [-509, -313, -134, -25], "900 K": [-564, -367, -180, -38]}, "seebeck_coefficient_by_axis_microvolt_per_K": {"a": {"300 K": [-473, -278, -114, -21], "600 K": [-568, -371, -185, -45], "900 K": [-620, -422, -229, -73]}, "c": {"300 K": [-458, -263, -89, -27], "600 K": [-533, -336, -146, -56], "900 K": [-581, -383, -192, -88]}}, "conductivity_over_relaxation_time_1e18_per_ohm_m_s": {"300 K": [0.079, 0.79, 7.4, 53], "600 K": [0.072, 0.72, 6.9, 52], "900 K": [0.067, 0.66, 6.4, 52]}, "conductivity_over_relaxation_time_by_axis_1e18_per_ohm_m_s": {"a": {"300 K": [0.089, 0.89, 8.6, 70], "600 K": [0.085, 0.85, 8.3, 69], "900 K": [0.082, 0.81, 8.0, 68]}, "c": {"300 K": [0.059, 0.58, 4.9, 18], "600 K": [0.046, 0.45, 3.9, 19], "900 K": [0.037, 0.37, 3.3, 20]}}, "undoped_seebeck_coefficient_microvolt_per_K": {"900 K": -549}, "undoped_seebeck_coefficient_with_scattering_by_density_of_states_microvolt_per_K": {"900 K": -548}, "undoped_seebeck_coefficient_by_axis_microvolt_per_K": {"a": {"900 K": -496}, "c": {"900 K": -831}}, "undoped_conductivity_over_relaxation_time_1e18_per_ohm_m_s": {"900 K": 2e-05}, "undoped_conductivity_over_relaxation_time_by_axis_1e18_per_ohm_m_s": {"a": {"900 K": 2.5e-05}, "c": {"900 K": 9.3e-06}}, "undoped_carriers_of_each_sign_per_cm3": {"900 K": 210000000000000.0}, "fermi_level_above_the_conduction_band_bottom_eV": {"300 K": [-0.08, -0.01, 0.08, 0.38], "600 K": [-0.21, -0.09, 0.06, 0.38], "900 K": [-0.37, -0.19, 0.01, 0.37]}, "conductivity_mass_in_electron_masses": {"300 K": [0.36, 0.36, 0.38, 0.54], "600 K": [0.39, 0.39, 0.41, 0.54], "900 K": [0.42, 0.42, 0.44, 0.54]}, "seebeck_mass_in_electron_masses": {"300 K": [0.83, 0.83, 0.85, 0.72], "600 K": [0.84, 0.84, 0.85, 0.78], "900 K": [0.84, 0.84, 0.84, 0.86]}, "highest_power_factor_over_relaxation_time_1e10_W_per_m_K2_s": {"300 K": 8.9, "600 K": 22, "900 K": 36}, "doping_at_that_power_factor_per_cm3": {"300 K": 7e+19, "600 K": 1e+20, "900 K": 2e+20}, "seebeck_coefficient_at_that_power_factor_microvolt_per_K": {"300 K": -134, "600 K": -150, "900 K": -156}, "gap_of_these_bands_eV": 2.05}, "structure": {"cell": {"a": 4.014, "c": 49.143}, "sites": [["Zn", "3a", 0, 0, 0], ["Al", "3a", 0, 0, 0.1986], ["Al", "3a", 0, 0, 0.3984], ["Al", "3a", 0, 0, 0.5984], ["Al", "3a", 0, 0, 0.7985], ["As", "3a", 0, 0, 0.0488], ["As", "3a", 0, 0, 0.2489], ["As", "3a", 0, 0, 0.4488], ["As", "3a", 0, 0, 0.8488], ["Se", "3a", 0, 0, 0.6476]], "relaxed_in": "r²SCAN", "starting_structure": "a calculated one, made by putting other elements into a structure from the Materials Project or the Crystallography Open Database and relaxing it with the learned potential PET-OMat"}, "ground_state": {"method": "r²SCAN", "program": "dft", "energy_above_hull_meV_per_atom": 4, "magnetic_order": "none"}, "notes_on_the_results": {"notes": ["The bands are r²SCAN's, corrected by a fit to HSE06's own levels at 43 k-points. Near the edges the fit misses a point that is left out of it by about 2 meV, on average.", "The bands have a gap of 2.05 eV, against a gap of 1.74 eV in r²SCAN with spin–orbit coupling.", "The sums count the calculated bands' states within 1.2 eV of the band edges, with BoltzTraP2's limit on the Fermi function's argument (fd._FD_XMAX) set to 60. For the second set, our script finds the mean squared velocity at each energy in bins of 0.005 meV, on up to eight randomly shifted k-meshes.", "BoltzTraP2 interpolated the bands from 1,196 k-points that symmetry leaves distinct, and misses further points near the edges by about 1 meV. The crystal's lattice planes lie up to 16.4 Å apart, so each k-point near a band edge was put on a line of 16 across the zone, at right angles to those planes. As a check, the sums were repeated with lines of half as many, and with a Fourier series that is smoother from one line to the next, each time with other random shifts. That changes the given tables of Seebeck coefficients and conductivities by 2% or less, with a coefficient's size taken as at least 86 μV/K and at most 500.", "The undoped values hang on the gap, and the coefficient above all on the assumption that electrons and holes have the same relaxation time. At 900 K they hold only for a perfect crystal, since a real one's defects can outnumber so few carriers. At 300 and 600 K so few carriers cross the gap that they aren't given."]}, "run_times": {"this_property": ["r²SCAN+SOC single point with band energies, 11 runs (10 atoms, 49 k-points): from 17 s (bands at 24 k-points) to 2.0 min (bands at 127 k-points) on 16 vCPUs, summing to 14 min.", "r²SCAN+SOC single point with band energies, 2 runs (10 atoms, 49 k-points, bands at 4 k-points): 26 to 28 s each on 4 vCPUs (AMD EPYC).", "Gaussian-process model of a hybrid's correction to the bands, 3 runs: 2 s each on 4 vCPUs (AMD EPYC), summing to 6 s.", "HSE06+SOC single point with band energies, 2 runs (10 atoms, 16 k-points, light settings): 3.2 min (bands at 17 k-points) and 3.7 min (bands at 22 k-points) on 16 vCPUs (AMD EPYC).", "BoltzTraP2, band interpolation and Boltzmann transport, 3 runs (10 atoms, 26 bands): from 35 s (608 irreducible k-points) to 81 s (1,196 irreducible k-points) on 4 vCPUs (AMD EPYC), summing to 3.1 min.", "Together these used 5.8 vCPU-hours."]}}